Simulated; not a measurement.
{"formula": "BaBi2Nb2O9", "space_group": "I4/mmm", "property": "band gap", "method": {"name": "HSE06, without phonons or spin–orbit coupling, but for the values that name the coupling", "program": "dft", "known_error": "In our tests on 25 oxides of early transition metals to which it gave 2 to 4 eV, HSE06 missed the measured gap, mostly an edge of absorption, by 0.4 eV on average, and was usually too wide."}, "notes": ["The change that spin–orbit coupling makes to the gap is from HSE06 made self-consistent with it.", "Coordinates of k are in the reciprocal axes of the conventional cell."], "caution": "The crystal's structure or ground state is in some doubt; see the notes after the results.", "values": {"band_gap_eV": 2.84, "gap_type": "indirect", "valence_top_at": "zone-boundary point k = (0.5, 0.5, 0)", "conduction_bottom_at": "zone-boundary point k = (0, 0, 1)", "least_direct_gap_eV": 3.21, "least_direct_gap_at": "zone-boundary point k = (0, 0, 1)", "band_gap_with_spin_orbit_eV": 2.82, "least_direct_gap_with_spin_orbit_eV": 3.15}, "measured": ["Measured: band gap 3.3 eV (powder, UV-visible absorption edge).", "Measured: band gap 3.3 eV (tetragonal)."], "structure": {"cell": {"a": 3.943, "c": 24.663}, "sites": [["Ba", "2a", 0, 0, 0], ["Bi", "4e", 0, 0, 0.2012], ["Nb", "4e", 0, 0, 0.4105], ["O", "2b", 0, 0, 0.5], ["O", "4d", 0, 0.5, 0.25], ["O", "4e", 0, 0, 0.3351], ["O", "8g", 0, 0.5, 0.0822]], "relaxed_in": "r²SCAN", "starting_structure": "a calculated one from the Open Quantum Materials Database"}, "ground_state": {"method": "r²SCAN", "program": "dft", "energy_above_hull_meV_per_atom": 21, "band_gap_eV": 1.9, "band_gap_with_spin_orbit_eV": 1.89, "magnetic_order": "none"}, "notes_on_the_results": {"notes": ["The remaining notes are on the crystal's structure and ground state.", "The crystal lies 21 meV per atom above another structure of this formula, one from the Materials Project in space group Cmc2_1."]}, "run_times": {"this_property": ["HSE06 single point with band energies, 2 runs (14 atoms, bands at 2 k-points): 17 s (25 k-points) and 25 s (49 k-points) on 16 vCPUs (AMD EPYC).", "HSE06+SOC single point with band energies (14 atoms, 25 k-points, bands at 2 k-points): 73 s on 16 vCPUs (AMD EPYC).", "Together these used 31 vCPU-minutes."]}}